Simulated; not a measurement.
{"formula": "Ga8As7P", "space_group": "F-43m", "property": "Bader charges", "method": {"name": "r²SCAN, with Bader's analysis of the density", "program": "our DFT code", "known_error": "In our tests on over 100 crystals, our DFT code's and VASP's mean charges of an element differed by 0.01 e in the median, and by about 0.3 e at most, in perchlorates, where our DFT code's match a calculation with all the electrons."}, "notes": ["A Bader charge is not an oxidation state: in a salt it's usually smaller, and in an alloy it also counts how the atoms share the space.", "Our own script averages the atoms' charges, and gives any maximum of the density on a bond between two like atoms of a non-metal or metalloid to those atoms.", "The remaining notes are on the crystal's structure and ground state.", "The gap in r²SCAN is typically 20 to 30% too narrow, by our tests."], "structure": {"cell": {"a": 11.278}, "sites": [["Ga", "16e", 0.1251, 0.1251, 0.1251], ["Ga", "16e", 0.6227, 0.6227, 0.6227], ["As", "4a", 0, 0, 0], ["As", "24g", -0.0001, 0.25, 0.25], ["P", "4b", 0.5, 0.5, 0.5]], "relaxed_in": "r²SCAN", "starting_structure": "an ordered model of a disordered alloy, made by putting other elements into a structure from the Materials Project or the Crystallography Open Database and relaxing it with the learned potential PET-OMat"}, "values": {"mean_charges_e": {"Ga": 0.78, "As": -0.77, "P": -0.89}, "mean_basin_volumes_Å3": {"Ga": 16.4, "As": 28.6, "P": 27.1}}, "ground_state": {"method": "r²SCAN", "program": "our DFT code", "energy_above_hull_meV_per_atom": 3, "magnetic_order": "none"}, "run_times": {"this_property": ["Our DFT code, r²SCAN single point with Bader charges (16 atoms, 5×5×5 k-mesh): 23 s on 4 vCPUs (AMD EPYC)."]}}